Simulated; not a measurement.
{"property": "binding energies and charge levels of a defect pair", "host": "wurtzite GaN", "formula": "GaN", "space_group": "P6_3mc", "defect": "Cd on a site of Ga next to a vacancy of N", "symbol": "Cd_Ga–v_N", "method": "The defects' values and the gaps are calculated by DFT, and not measured. The main ones are the hybrid HSE06's, with r²SCAN's beside them where those were obtained. The program is the DFT code, a plane-wave PAW code, at 420 eV, with one mean-value k-point in each supercell. In every functional the cell is held at r²SCAN's lattice, and the host's sites and the distances between them are r²SCAN's. At each charge r²SCAN relaxed many starts in the small cell (sites, bonds made or broken, spins and random moves), and the best of those in the main cell. HSE06 then relaxed the best few at the charges that might be stable, with further starts where a carrier might settle on one atom. Charged cells have Kumagai and Oba's correction (Phys. Rev. B 89, 195205), by our own code, with the static permittivity. Band edges are the perfect crystal's in the same functional, a hybrid's from a coarse mesh plus r²SCAN's change to a fine one, and they aren't shifted to the measured gap. As a check of the size, r²SCAN's lowest structures were relaxed again in the large cell. There is no spin–orbit coupling, dispersion term or vibrational energy. Each run's spin is collinear and fixed. Open shells with no net spin were tried only on dangling bonds in a covalent crystal, or where some moments had turned over by themselves. Holes on separate anions were mostly tried only with parallel spins, so their net spin is undecided.", "known_error": "Against 60 measured levels of pairs, most of them in Si and none a deep one in an oxide, this method's HSE06 missed by 0.09 eV on average and by at most 0.42, so close levels or spins may be in the wrong order, and 14 of the 60 came out metastable or at or beyond a band's edge. Against 18 measured binding energies HSE06 missed by 0.21 eV on average and by at most 0.74, nearly always binding too strongly. Other functionals' values weren't checked against measurements. Levels in wide-gap oxides and nitrides are probably less sure, since they move with the share of exact exchange. The large cell moved about 95% of r²SCAN's levels and bindings by 0.09 eV or less, though it tends to move a layered host's further. Searching 61 defects again, with three times the random moves, found a lower state in HSE06 for 5 of them, by 0.2 to 0.5 eV, and at 7 of 183 stable charges.", "definitions": "The two parts are nearest neighbours of their kinds of site, and an interstitial lies beside its partner or on an atom beside it. A binding energy is the separate parts' energy less the pair's, so it's positive where they attract. At a fixed charge the parts share it in the cheapest way that their counted states allow, which may leave a hole (h⁺) or an electron (e⁻) to the crystal. At a given Fermi level each has its own stable charge, and electrons come and go at that level. A neutral defect is the lowest of its neutral state and its charged ones with their carriers given to the crystal, at the band's edge or self-trapped. Each charge has the lowest sites, shape and spin that were found for it, so a level may join states on unlike sites. Levels are thermodynamic. Stable charges, structures and unlabelled values are HSE06's. A level at or just beyond an edge is of a localised state, and may lie inside the real gap, above all where HSE06's is too narrow. Another functional's values are for the same charges, from its own valence band, and may lie outside its own gap. They're left out where no such state was obtained in it, or its lowest isn't counted. A state isn't counted if a carrier has over 30% of its weight spread on the far half of the atoms, so shallow, hydrogen-like levels are missing, and such a donor or acceptor shows as charged across the gap. Nor is one in which the host breaks down at an extreme charge, by joining its anions with more holes than the parts bring or by further atoms leaving their sites, though most that have a milder charge's shape do count, as do most pairs with v_O at +2. Such states weren't searched in full. A state's energy is its cell's less the perfect cell's, with its electrons exchanged at the valence band's top and no reservoir for its atoms. Its nearest atoms are in Å from its middle. An atom's moment is the spin in its share of the cell, which can be a neighbour's dangling bond's. A small v is a vacancy.", "notes_with_values_in_HSE06_unless_they_name_another_method": [], "band_gap_eV": {"HSE06": 3.2, "r2SCAN": 2.35}, "binding_energies": {"at_fixed_charge": [{"reaction": "Cd_Ga(0) + v_N(+2) → Cd_Ga–v_N(+2)", "binding_eV": {"HSE06": 2.16, "r2SCAN": 1.81, "r2SCAN_in_the_large_cell": 1.8}}, {"reaction": "Cd_Ga(-1) + v_N(+1) → Cd_Ga–v_N(0)", "binding_eV": {"HSE06": 1.77, "r2SCAN": 1.82, "r2SCAN_in_the_large_cell": 1.8}}], "by_fermi_level_in_HSE06": [{"fermi_level": "the valence band's top", "reaction": "Cd_Ga(0) + v_N(+3) + e⁻ → Cd_Ga–v_N(+2)", "binding_eV": {"HSE06": 1.69}}, {"fermi_level": "mid-gap", "reaction": "Cd_Ga(-1) + v_N(+1) → Cd_Ga–v_N(0)", "binding_eV": {"HSE06": 1.77}}, {"fermi_level": "the conduction band's bottom", "reaction": "Cd_Ga(-1) + v_N(0) → Cd_Ga–v_N(0) + e⁻", "binding_eV": {"HSE06": 1.66}}], "between_neutral_defects_in_HSE06": {"binding_eV": {"HSE06": 4.39}, "with_their_carriers_in_the_crystal": []}, "further_apart_in_r2SCAN": {"charge": 2, "about": "Some pairings beyond nearest neighbours, on the nearest pair's kinds of site, each relaxed once at its spin, with no search. A negative energy means that it's bound more strongly.", "pairings": [{"sites_apart_Å": 3.23, "energy_above_the_nearest_pair_eV": {"r2SCAN": 0.75}}, {"sites_apart_Å": 3.73, "energy_above_the_nearest_pair_eV": {"r2SCAN": 1.08}}, {"sites_apart_Å": 3.74, "energy_above_the_nearest_pair_eV": {"r2SCAN": 1.14}}, {"sites_apart_Å": 4.54, "energy_above_the_nearest_pair_eV": {"r2SCAN": 1.05}}, {"sites_apart_Å": 4.54, "energy_above_the_nearest_pair_eV": {"r2SCAN": 1.11}}]}}, "stable_charges_in_HSE06": [2, 0], "charge_transition_levels": [{"transition": "(+2/0)", "above_valence_band_eV": {"HSE06": 0.62, "r2SCAN": 0.04, "r2SCAN_in_the_large_cell": 0.05}, "below_conduction_band_in_HSE06_eV": 2.57}], "levels_of_metastable_charges_between": [{"transition": "(+2/+1)", "above_valence_band_eV": {"HSE06": 0.66, "r2SCAN": 0.04, "r2SCAN_in_the_large_cell": 0.05}, "below_conduction_band_in_HSE06_eV": 2.53}, {"transition": "(+1/0)", "above_valence_band_eV": {"HSE06": 0.58, "r2SCAN": 0.04, "r2SCAN_in_the_large_cell": 0.04}, "below_conduction_band_in_HSE06_eV": 2.61}], "parts_alone": {"Cd_Ga": {"stable_charges_in_HSE06": [0, -1], "charge_transition_levels": [{"transition": "(0/-1)", "above_valence_band_eV": {"HSE06": 0.47, "r2SCAN": 0.24, "r2SCAN_in_the_large_cell": 0.23}, "below_conduction_band_in_HSE06_eV": 2.73}]}, "v_N": {"stable_charges_in_HSE06": [3, 1, 0], "charge_transition_levels": [{"transition": "(+3/+1)", "above_valence_band_eV": {"HSE06": 0.43, "r2SCAN": -0.14, "r2SCAN_in_the_large_cell": -0.13}, "below_conduction_band_in_HSE06_eV": 2.77}, {"transition": "(+1/0)", "above_valence_band_eV": {"HSE06": 3.09, "r2SCAN": 2.42, "r2SCAN_in_the_large_cell": 2.42}, "below_conduction_band_in_HSE06_eV": 0.11}], "levels_of_metastable_charges_between": [{"transition": "(+3/+2)", "above_valence_band_eV": {"HSE06": 0.47, "r2SCAN": -0.13, "r2SCAN_in_the_large_cell": -0.11}, "below_conduction_band_in_HSE06_eV": 2.73}, {"transition": "(+2/+1)", "above_valence_band_eV": {"HSE06": 0.38, "r2SCAN": -0.15, "r2SCAN_in_the_large_cell": -0.14}, "below_conduction_band_in_HSE06_eV": 2.81}], "levels_at_or_just_beyond_an_edge_in_HSE06": [{"transition": "(0/-1)", "above_valence_band_eV": {"HSE06": 3.19, "r2SCAN": 2.61, "r2SCAN_in_the_large_cell": 2.61}, "below_conduction_band_in_HSE06_eV": 0.01}]}}, "states": [{"method": "HSE06", "charge": 2, "stable_for_fermi_levels_eV": [0.0, 0.62], "net_spin_μB": 0, "structure": "One Cd lies on a 4-fold site of Ga, with 3 N at 2.12 to 2.13 Å. A 4-fold site of N is empty, 2.04 Å from the Cd.", "energy_eV": {"HSE06": -4087.695}, "of_which_Kumagai_Oba_correction_eV": 0.684, "nearest_atoms": ["Cd -0.84 0.48 0.33", "N -2.49 -0.60 -0.42", "N -0.72 2.46 -0.41", "N -0.73 0.42 2.45", "Ga 0.82 -2.71 0.45", "Ga 2.76 0.65 0.46", "Ga 0.82 -0.47 -2.79"], "next_state_found": {"method": "HSE06", "higher_by_eV": {"HSE06": 0.11}, "net_spin_μB": 0, "structure": "One Cd lies on a 4-fold site of Ga, with 3 N at 2.12 Å. A 4-fold site of N is empty, 2.06 Å from the Cd."}}, {"method": "HSE06", "charge": 1, "stable_for_fermi_levels_eV": null, "net_spin_μB": 1, "structure": "One Cd lies on a 4-fold site of Ga, with 3 N at 2.18 Å. A 4-fold site of N is empty, 1.74 Å from the Cd. Its largest moments, in μB, are 0.17 on Cd, 0.15 on Ga, 0.15 on Ga and 0.11 on Ga.", "energy_eV": {"HSE06": -4087.033}, "of_which_Kumagai_Oba_correction_eV": 0.189}, {"method": "HSE06", "charge": 0, "stable_for_fermi_levels_eV": [0.62, 3.2], "net_spin_μB": 0, "structure": "One Cd lies 0.39 Å from a 4-fold site of Ga, with 3 N at 2.22 to 2.23 Å. A 4-fold site of N is empty, 1.56 Å from the Cd.", "energy_eV": {"HSE06": -4086.45}, "of_which_Kumagai_Oba_correction_eV": 0, "nearest_atoms": ["Cd 0.00 -0.74 0.26", "Ga -1.62 1.66 0.40", "Ga 1.62 1.66 0.40", "Ga 0.00 0.72 -2.29", "N -1.70 -2.05 -0.31", "N 1.70 -2.05 -0.31", "N 0.00 -1.07 2.46"], "next_state_found": {"method": "HSE06", "higher_by_eV": {"HSE06": 0.04}, "net_spin_μB": 0, "structure": "One Cd lies 0.39 Å from a 4-fold site of Ga, with 3 N at 2.22 Å. A 4-fold site of N is empty, 1.57 Å from the Cd."}}, {"method": "HSE06", "charge": -1, "stable_for_fermi_levels_eV": null, "net_spin_μB": 1, "structure": "One Cd lies 0.40 Å from a 4-fold site of Ga, with 3 N at 2.22 to 2.27 Å and 3 Ga at 2.82 to 2.85 Å. A 4-fold site of N is empty, 1.55 Å from the Cd. Its largest moments, in μB, are 0.28 on Ga, 0.12 on Ga and 0.10 on Ga.", "energy_eV": {"HSE06": -4082.872}, "of_which_Kumagai_Oba_correction_eV": 0.128}], "search": {"charges_tried": [-2, -1, 0, 1, 2, 3, 4], "r2SCAN_relaxations_in_the_small_cell": 275, "r2SCAN_relaxations_in_the_main_cell": 25, "HSE06_relaxations": 8}, "host_crystal": {"lattice": "relaxed in r²SCAN", "primitive_cell_Å": ["3.1830 0.0000 0.0000", "-1.5915 2.7566 0.0000", "0.0000 0.0000 5.1833"], "atoms_Å": ["Ga 0.0000 1.8377 0.0001", "Ga 1.5915 0.9189 2.5917", "N 0.0000 1.8377 1.9530", "N 1.5915 0.9189 4.5447"], "static_permittivity_in_r2SCAN_xx_yy_zz": [9.6, 9.6, 10.6], "supercells": {"small": {"atoms": 72, "nearest_image_Å": 9.9}, "main": {"atoms": 156, "nearest_image_Å": 12.6, "matrix": [[3, -1, 1], [-2, -3, 2], [1, -2, -2]], "k_point": [0.23, 0.27, 0.25]}, "large": {"atoms": 312, "nearest_image_Å": 16.4}}}, "run_times": ["search of many r²SCAN relaxations, four at a time, in the small cell, 12 runs (71 to 72 atoms): 546 to 1,011 s each on 16 vCPUs (AMD EPYC).", "r²SCAN relaxation, in the main cell, 31 runs: 49 to 319 s each on 8 vCPUs (AMD EPYC).", "HSE06 band edges, in the primitive cell (4 atoms): 11 s on 32 vCPUs (AMD EPYC).", "r²SCAN band edges, in the primitive cell, 2 runs (4 atoms): 6 to 9 s each on 32 vCPUs (AMD EPYC).", "HSE06 relaxation, in the main cell, 9 runs: 6 to 12 s each on one H100.", "r²SCAN relaxation, in the large cell: 58 s on 32 vCPUs (AMD EPYC).", "r²SCAN relaxation, in the large cell, 3 runs: 5 to 9 s each on one H100."]}